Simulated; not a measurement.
{"formula": "La2Ir2Si2B", "space_group": "C2/m", "property": "plasma frequency and Fermi velocity", "method": {"name": "r²SCAN", "program": "The DFT code and BoltzTraP2 26.3.1", "known_error": "In our tests on 28 metals, its plasma frequencies missed the measured ones by 13% in the median and were mostly too high, most of all in the magnets Fe and FeSn, at 1.7 and 2.6 times the measured."}, "notes": ["BoltzTraP2 interpolated the bands from 457 irreducible k-points. The sums over the Fermi surface are at 300 K, without spin–orbit coupling. The plasma frequency is Drude's, unscreened. All electrons are taken to have one mean free path λ, which isn't calculated. Correlations that make electrons heavier are left out."], "values": {"plasma_frequency_eV": 2.56, "rms_fermi_velocity_1e5_m_per_s": 3.73, "resistivity_times_mean_free_path_1e-16_ohm_m2": 30.8, "lowest_plasma_frequency_eV": 1.69, "highest_plasma_frequency_eV": 3.13, "resistivity_times_mean_free_path_along_best_axis_1e-16_ohm_m2": 20.4, "resistivity_times_mean_free_path_along_worst_axis_1e-16_ohm_m2": 58.9}, "structure": {"cell": {"a": 11.396, "b": 4.182, "c": 7.284, "beta": 127.86}, "sites": [["La", "4i", 0.4352, 0, 0.6856], ["Ir", "4i", 0.1986, 0, 0.0816], ["Si", "4i", 0.1819, 0, 0.7347], ["B", "2a", 0, 0, 0]], "relaxed_in": "r²SCAN", "starting_structure": "a calculated one from the Alexandria database"}, "ground_state": {"method": "r²SCAN", "program": "dft", "energy_above_hull_meV_per_atom": 18, "magnetic_order": "none"}, "notes_on_the_results": {"notes": ["The plasma frequency is 3.13 eV along b, 2.64 at 10° from the normal to the bc plane and 1.69 at 10° from c, with a root mean square of 2.56. On their own k-mesh, these sums have 0.35 states per eV and atom at the Fermi level.", "The resistivity times λ is 20.4 × 10⁻¹⁶ Ω m² along b, 31.8 at 10° from the normal to the bc plane and 58.9 at 10° from c, with a harmonic mean of 30.8."]}, "run_times": {"this_property": ["r²SCAN single point with band energies, 3 runs (7 atoms, 360 k-points): from 9 s (bands at 164 k-points) to 16 s (bands at 320 k-points) on 16 vCPUs (AMD EPYC), summing to 38 s.", "BoltzTraP2, band interpolation and Boltzmann transport, 2 runs (7 atoms, 4 bands): 3 s (164 irreducible k-points) and 3 s (457 irreducible k-points) on 4 vCPUs (AMD EPYC).", "Together these used 11 vCPU-minutes."]}}